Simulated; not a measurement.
{"formula": "SrGa2Te4", "space_group": "Cccm", "property": "Seebeck coefficient against doping and temperature", "of": {"carriers": "electrons"}, "method": {"name": "Boltzmann equation at a constant relaxation time, on r²SCAN's bands with spin–orbit coupling and without rVV10", "program": "The DFT code and BoltzTraP2 26.3.1", "known_error": "In our tests on 18 doped crystals with gaps under 1 eV in r²SCAN, it missed 76 measured coefficients by 24 μV/K in the median, and nine in ten by under 100. Our checks add no k-points between the lines that a note describes, so a value can occasionally be off by several times what they show, above all where many bands cross near an edge, as in a supercell."}, "notes": ["The undoped values hang on the gap, and the coefficient above all on the assumption that electrons and holes have the same relaxation time. At 300 K they hold only for a perfect crystal, since a real one's defects can outnumber so few carriers.", "Each mass is that of one parabolic band with as many electrons and the same conductivity or Seebeck coefficient. Those are of the electrons alone, and count the undoped crystal's own among them.", "The values without an axis are for grains of all orientations side by side.", "While one sign of carrier conducts, the coefficient depends on how the relaxation time changes with energy, and not on its length. The second set of values has scattering in proportion to the density of states, which in doped crystals missed measurements by more, nearly always falling short, and sometimes had the wrong sign.", "The highest power factor is sought among the dopings of 10¹⁷ to 10²¹ per cm³ that give the coefficient the carriers' own sign, and leave the Fermi level within 0.5 eV of the gap.", "Doping only moves the Fermi level in the static crystal's bands, which is crude at 10²¹ per cm³. Phonon drag and polarons are left out, and whether the crystal can be so doped or so heated isn't calculated.", "The remaining notes are on the crystal's structure and ground state.", "Without spin–orbit coupling, a narrow gap in r²SCAN+rVV10 of a compound of Sb, Te, Hg or Tl can be too wide as well as too narrow.", "With spin–orbit coupling a gap in r²SCAN+rVV10 is usually too narrow, so it needn't be nearer the real one than the gap without."], "caution": "Some of these results are doubtful; see the notes after them.", "values": {"net_doping_per_cm3": [1e+18, 1e+19, 1e+20, 1e+21], "seebeck_coefficient_microvolt_per_K": {"300 K": [-312, -134, -35, null], "600 K": [-387, -211, -69, null], "900 K": [-227, -250, -100, null]}, "seebeck_coefficient_with_scattering_by_density_of_states_microvolt_per_K": {"300 K": [-267, -98, -16, null], "600 K": [-348, -165, -34, null], "900 K": [-311, -206, -52, null]}, "seebeck_coefficient_by_axis_microvolt_per_K": {"a": {"300 K": [-313, -135, -35, null], "600 K": [-381, -212, -67, null], "900 K": [-177, -246, -97, null]}, "b": {"300 K": [-311, -134, -35, null], "600 K": [-388, -211, -69, null], "900 K": [-240, -251, -101, null]}, "c": {"300 K": [-312, null, -36, null], "600 K": [-392, -212, -70, null], "900 K": [-275, -254, -101, null]}}, "conductivity_over_relaxation_time_1e18_per_ohm_m_s": {"300 K": [0.11, 1.1, 9.5, null], "600 K": [0.11, 1.1, 9.3, null], "900 K": [0.3, 1.1, 8.9, null]}, "conductivity_over_relaxation_time_by_axis_1e18_per_ohm_m_s": {"a": {"300 K": [0.12, 1.2, 10, null], "600 K": [0.12, 1.1, 9.9, null], "900 K": [0.34, 1.1, 9.5, null]}, "b": {"300 K": [0.11, 1.1, 9.0, null], "600 K": [0.11, 1.0, 8.8, null], "900 K": [0.28, 1.0, 8.5, null]}, "c": {"300 K": [0.11, null, 9.3, null], "600 K": [0.11, 1.0, 9.1, null], "900 K": [0.28, 1.0, 8.7, null]}}, "undoped_seebeck_coefficient_microvolt_per_K": {"300 K": -356, "600 K": -230, "900 K": -171}, "undoped_seebeck_coefficient_with_scattering_by_density_of_states_microvolt_per_K": {"300 K": -845, "600 K": -463, "900 K": -324}, "undoped_seebeck_coefficient_by_axis_microvolt_per_K": {"a": {"300 K": null, "600 K": -117, "900 K": -105}, "b": {"300 K": -504, "600 K": -268, "900 K": -190}, "c": {"300 K": -707, "600 K": -349, "900 K": -239}}, "undoped_conductivity_over_relaxation_time_1e18_per_ohm_m_s": {"300 K": 5.5e-05, "600 K": 0.026, "900 K": 0.26}, "undoped_conductivity_over_relaxation_time_by_axis_1e18_per_ohm_m_s": {"a": {"300 K": 7.3e-05, "600 K": 0.031, "900 K": 0.3}, "b": {"300 K": 4.8e-05, "600 K": 0.024, "900 K": 0.24}, "c": {"300 K": 4.3e-05, "600 K": 0.022, "900 K": 0.23}}, "undoped_carriers_of_each_sign_per_cm3": {"300 K": 340000000000000.0, "600 K": 1.8e+17, "900 K": 2e+18}, "fermi_level_above_the_conduction_band_bottom_eV": {"300 K": [-0.03, 0.06, 0.29, null], "600 K": [-0.11, 0.03, 0.28, null], "900 K": [-0.14, -0.02, 0.27, null]}, "conductivity_mass_in_electron_masses": {"300 K": [0.25, 0.25, 0.3, null], "600 K": [0.26, 0.26, 0.3, null], "900 K": [0.28, 0.28, 0.32, null]}, "seebeck_mass_in_electron_masses": {"300 K": [0.24, 0.24, 0.25, null], "600 K": [0.24, 0.25, 0.25, null], "900 K": [0.25, 0.25, 0.26, null]}, "highest_power_factor_over_relaxation_time_1e10_W_per_m_K2_s": {"300 K": 2.0, "600 K": 5.4, "900 K": 9.5}, "doping_at_that_power_factor_per_cm3": {"300 K": 1e+19, "600 K": 3e+19, "900 K": 5e+19}, "seebeck_coefficient_at_that_power_factor_microvolt_per_K": {"300 K": -130, "600 K": -137, "900 K": -141}, "gap_of_these_bands_eV": 0.52}, "structure": {"cell": {"a": 6.727, "b": 11.659, "c": 11.711}, "sites": [["Sr", "4a", 0, 0, 0.25], ["Ga", "8l", 0.0012, 0.2582, 0], ["Te", "8k", 0.25, 0.25, 0.1739], ["Te", "8l", 0.2377, 0.9236, 0]], "relaxed_in": "r²SCAN+rVV10", "starting_structure": "a measured one from the Crystallography Open Database"}, "ground_state": {"method": "r²SCAN+rVV10", "program": "dft", "energy_above_hull_meV_per_atom": 0, "magnetic_order": "none"}, "notes_on_the_results": {"notes": ["The undoped crystal's own electrons and holes change the coefficient by 10 μV/K or more up to 10¹⁸ per cm³ at 600 K and up to 10¹⁹ at 900 K, and the second set's often at heavier doping and lower temperature too. Those values hang on the gap, and on giving electrons and holes the same relaxation time. r²SCAN usually makes a gap too narrow. HSE06 gives these bands a gap of 0.85 eV.", "The bands have a gap of 0.52 eV, against a gap of 0.70 eV without spin–orbit coupling.", "Within 0.3 eV of their bottom, the conduction bands have minima at the zone-boundary point k = (0, 1, 0) (one valley). Here k is in the reciprocal axes of the conventional cell. Valleys with a barrier of under 15 meV between them count as one. Where two bands cross, the interpolation can make the crossing look like a valley.", "The sums count the calculated bands' states within 1.2 eV of the band edges, with BoltzTraP2's limit on the Fermi function's argument (fd._FD_XMAX) set to 60. For the second set, our script finds the mean squared velocity at each energy in bins of 0.005 meV, on up to eight randomly shifted k-meshes.", "BoltzTraP2 interpolated the bands from 343 k-points that symmetry leaves distinct, and misses further points near the edges by about 1 meV. The crystal's lattice planes lie up to 11.7 Å apart, so each k-point near a band edge was put on a line of 12 across the zone, at right angles to those planes. As a check, the sums were repeated with lines of half as many, and with a Fourier series that is smoother from one line to the next, each time with other random shifts. That changes the given tables of Seebeck coefficients and conductivities by 3% or less, with a coefficient's size taken as at least 86 μV/K and at most 500. Any that it changes by over 5%, or doesn't give, is null, as is an axis's coefficient wherever its conductivity is. So is any mass or power factor that rests on one, or itself changes by over 10%, or whose best doping isn't settled.", "A Seebeck coefficient is also null where the Fermi level would lie over 0.5 eV beyond the gap, which wasn't calculated.", "The remaining notes are on the crystal's structure and ground state.", "Learned potentials relaxed some other structures of this formula and put them higher, and DFT didn't calculate them, so one may still be lower."]}, "run_times": {"this_property": ["r²SCAN single point, 2 runs (14 atoms): 12 s (24 k-points) and 21 s (108 k-points) on 4 vCPUs (AMD EPYC).", "r²SCAN single point with band energies (14 atoms, 48 k-points, bands at 56 k-points): 12 s on 16 vCPUs (AMD EPYC).", "r²SCAN single point with band energies (14 atoms, 48 k-points, bands at 21 k-points): 25 s on 4 vCPUs (AMD EPYC).", "r²SCAN+SOC single point with band energies, 4 runs (14 atoms, 48 k-points): from 38 s (bands at 26 k-points) to 3.3 min (bands at 108 k-points) on 16 vCPUs, summing to 8.1 min.", "r²SCAN+SOC single point with band energies (14 atoms, 48 k-points, bands at 61 k-points): 44 s on 16 vCPUs (Intel Xeon 6975P-C).", "BoltzTraP2, band interpolation and Boltzmann transport, 3 runs (14 atoms, 8 bands): from 7 s to 9 s (both of those: 343 irreducible k-points) on 4 vCPUs (AMD EPYC), summing to 23 s.", "BoltzTraP2, band interpolation and search for valleys (14 atoms, 8 bands, 134 irreducible k-points): 3 s on 4 vCPUs (Intel Xeon).", "Together these used 2.5 vCPU-hours."]}}